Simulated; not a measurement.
{"formula": "Sc4AsS2", "space_group": "Cmcm", "property": "optical response and colour of a metal", "method": {"name": "r²SCAN", "program": "dft", "known_error": "In our tests on 21 metals, its reflectance near 633 nm missed the measured one by 4 percentage points in the median, but by 19 to 28 in copper, TiN and AuAl₂, and in an earlier test by 38 in VN."}, "notes": ["The spectrum is that of independent particles, without local fields or spin–orbit coupling. The free electrons' damping isn't calculated, but taken as 0.1 eV. The transitions between bands are smeared by 0.1 eV, and their lifetimes, which would smooth peaks and dips, are left out.", "A reflectance is a flat surface's at normal incidence, and the colour is that of its mirror reflection in daylight. They and ε are means over polarisations. The film is free-standing and has that mean ε, and the sunlight is AM1.5G. The sphere is far smaller than the wavelength, and a value for a range is a mean over photon energy.", "The lowest plasmon is taken as the first energy at which ε₁ rises through zero with an ε₂ under 2, or under 5 if that zero is sharp. The strongest peak of energy loss can lie far higher. Over 8 eV ε₁ often grazes zero, so the plasmon can be many eV wide, and another zero could have counted. Its energy hasn't been tested against measurement."], "structure": {"cell": {"a": 3.698, "b": 11.968, "c": 12.138}, "sites": [["Sc", "4a", 0, 0, 0], ["Sc", "4c", 0, 0.4445, 0.25], ["Sc", "8f", 0, 0.2705, 0.6216], ["As", "4c", 0, 0.1074, 0.25], ["S", "8f", 0, 0.3648, 0.0612]], "relaxed_in": "r²SCAN", "starting_structure": "a calculated one from the Open Quantum Materials Database"}, "values": {"unscreened_plasma_energy_of_free_electrons_eV": 2.25, "least_unscreened_plasma_energy_over_polarisations_eV": 2.19, "polarisation_of_plasmon_and_onset": "none, as they are those of the mean ε", "lowest_plasmon_eV": 18.3, "interband_onset_eV": null, "reflectance_percent": {"450 nm": 36, "550 nm": 42, "633 nm": 45, "650 nm": 46}, "permittivity_at_633_nm": {"ε1": -0.2, "ε2": 12}, "interband_ε2": {"0.5 eV": 68, "0.75 eV": 42, "1 eV": 27, "1.25 eV": 18, "1.5 eV": 15, "2 eV": 11, "3 eV": 6.2, "5 eV": 6.4}, "plasmonic_quality_−ε1/ε2_at_633_nm": 0.02, "colour_CIELAB": {"L*": 71, "a*": 1, "b*": 7, "C*": 7}, "sunlight_absorbed_by_an_opaque_piece_percent": 50, "daylight_through_a_10_nm_film_percent": 41, "width_of_hyperbolic_range_eV": 0.0, "absorption_of_a_small_sphere_in_water_um2_per_um3": {"400 to 700 nm": 25, "700 to 1350 nm": 8.5}, "mean_interband_ε2_from_800_to_2500_nm": 31}, "ground_state": {"method": "r²SCAN", "program": "dft", "energy_above_hull_meV_per_atom": 11, "magnetic_order": "none"}, "notes_on_the_results": {"notes": ["The free electrons' plasma energy is 2.25 eV (2.2 along a, 2.3 along b and 2.2 along c). The mean ε₁ first rises through zero at 0.25 eV, but with an ε₂ of 112 that is too damped to count as a plasmon. The lowest zero that is sharp, or has little loss, is the plasmon at 18.30 eV.", "Up to 8 eV, the mean ε₂ of the transitions between bands has local peaks of 7.6 at 4.2 eV and 7.7 at 5.5 eV. It is already over 1 at 0.3 eV, the lowest energy that is looked at, so no onset is given. A clear window, in which it stays under 1 just above the plasmon, is looked for only where the plasmon lies under 5 eV.", "At 633 nm, by axis, ε is 0.82 + 9.9i along a, −2.7 + 11i along b and 1.3 + 14i along c. Depending on the polarisation, it reflects 40% along a, 49% along b and 46% along c, a contrast of 9 points.", "Between 0.5 and 5 eV, a small sphere of it in water absorbs with its most prominent peak at 3.00 eV, where its cross-section for each volume is 34 μm² per μm³ and ε is 0.51 + 6.1i for the polarisation that absorbs most. By 5 eV that cross-section has risen further, to 47. The sphere's plasmon needs ε₁ near −3.5 and a small ε₂.", "From 6.68 eV to 7.94 eV, ε₁ is negative for one polarisation and positive for another, and that is the widest of several such stretches. But to count as hyperbolic it has to be larger in size than ε₂ in both, and no such range is 0.05 eV wide. Within that stretch it comes nearest at 7.04 eV, where ε is −1.6 + 5.3i along a, 0.39 + 5.2i along b and 0.33 + 4.6i along c."]}, "run_times": {"this_property": ["r²SCAN single point with independent-particle optics (14 atoms, 240 k-points, 118 empty bands): 41 min on 4 vCPUs (AMD EPYC)."]}}